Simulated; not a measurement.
{"formula": "VWMo2", "space_group": "Fm-3m", "property": "orbital make-up of the electronic states", "method": {"name": "r²SCAN, with Löwdin's projections of the states", "program": "our DFT code", "known_error": "In our tests on 61 crystals, our DFT code and VASP agreed within 0.05 eV on a centre and 1 point on a share nine times in ten, but another choice of orbitals often changes a share by 10 to 60% of itself, and typically moves a centre by 0.1 eV, or by 0.3 for an early metal's d and 0.7 for a metal's p."}, "notes": ["Our DFT code projects the states on free atoms' orbitals, made orthogonal by Löwdin's method, and our own script averages over energy, so counts and shares are approximate.", "A shell's centre is the mean energy of the middle 80% of its filled states, over all its element's atoms, and its marks are the means around their 10% and 90% points. Its count includes its share of the bonds, so a formally empty shell has one too.", "Energies are from the Fermi level, and states are counted down to −17 eV. A shell may have gaps between its marks, so its centre is a mean and needn't be a level. Weight in a distant band can pull a mark far out, and the centre too.", "Densities of states are of both spins, and are converged to about 5%, except beside narrow peaks and in dips. Those at the Fermi level are averaged over about 0.1 eV, so beside a steep edge they take in its tail.", "The rest of the states lies in shells that aren't named, such as most elements' outer s, or in no orbital, as between the atoms. Most metals' empty p shells aren't projected on, so their neighbours' counts and shares take in part of that weight.", "These states are calculated without spin–orbit coupling, which would split W 5d."], "structure": {"cell": {"a": 6.227}, "sites": [["V", "4a", 0, 0, 0], ["W", "4b", 0.5, 0.5, 0.5], ["Mo", "8c", 0.25, 0.25, 0.25]], "relaxed_in": "r²SCAN", "starting_structure": "a calculated one from the Open Quantum Materials Database"}, "values": {"filled_shells": {"V 3d": {"electrons_per_atom": 3.8, "centre_eV": -1.81, "lower_mark_eV": -4.0, "upper_mark_eV": -0.6}, "W 5d": {"electrons_per_atom": 4.9, "centre_eV": -2.81, "lower_mark_eV": -4.4, "upper_mark_eV": -1.0}, "Mo 4d": {"electrons_per_atom": 5.3, "centre_eV": -2.57, "lower_mark_eV": -4.5, "upper_mark_eV": -0.9}}, "states_at_the_fermi_level_per_eV_per_atom": 0.47, "mean_states_per_eV_per_atom_in_ranges_from_the_fermi_level": {"−1.5 to 0 eV": 1.08, "−0.3 to 0 eV": 0.48, "0 to 0.3 eV": 0.45, "0 to 1.5 eV": 0.69}, "shares_at_the_fermi_level_percent": {"Mo 4d": 41, "V 3d": 25, "W 5d": 14, "the rest": 20}, "states_at_the_fermi_level_per_eV_per_atom_of_its_element": {"V 3d": 0.47, "W 5d": 0.27, "Mo 4d": 0.39}}, "ground_state": {"method": "r²SCAN", "program": "our DFT code", "energy_above_hull_meV_per_atom": 0, "magnetic_order": "none"}, "notes_on_the_results": {"notes": ["Within 1.5 eV of the Fermi level the density of states, per eV and atom and averaged over about 0.1 eV, is highest (1.79) at −1.20 eV. It stays above half of that from −1.98 to −0.63 eV, which reaches beyond those 1.5 eV. Within 1.5 eV of the Fermi level it is lowest (0.41) at +0.25 eV."]}, "run_times": {"this_property": ["Our DFT code, r²SCAN single point with density of states (4 atoms, 10×10×10 k-mesh, 18×18×18 k-mesh for the density of states): 13 s on 4 vCPUs (AMD EPYC)."]}}